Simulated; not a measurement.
{"conductor": "Al3Sc (L12)", "boundary": "Σ5 (310)[001] symmetric tilt boundary", "disorientation_deg": 36.9, "guest": "Co in place of Sc", "series": ["The resistance that guests add to the Σ5 (310)[001] symmetric tilt boundary of Al3Sc (L12)", "The resistance that Co adds to conductors' grain boundaries"], "method": "Landauer transmission at zero bias between two semi-infinite perfect crystals, from plane-wave PAW DFT in our DFT code, in r²SCAN, PBEsol and LAK (the meta-GGA of Lebeda, Aschebrock and Kümmel), all on one structure. The junction's potential comes from a slab of 156 atoms, with about 15 Å or more of each crystal, k-points that span 38 Å or more, a Gaussian smearing of 0.1 eV and no search for lower electronic states. Each crystal's potential comes from a bulk run of its own. The plane waves fade out smoothly around 510 eV in r²SCAN, 390 eV in PBEsol and 570 eV in LAK. The conductance per area, G, is averaged over the electrons' energies at 300 K, with the atoms at rest, and is summed over 611 inequivalent k-points in r²SCAN, which the program refined. With G₁ and G₂ the perfect crystals' ballistic conductances, the specific resistance is 1/G − (1/G₁ + 1/G₂)/2, a formula that takes the arriving electrons' directions to be randomised. 1 fΩ m² is 10⁻¹⁵ Ω m². Those sizes and methods are of the cell with 1.89 guests per nm². The clean boundary has the same cutoffs, in its own repeat.", "structure_found_by": "The clean boundary is flat, ordered and at 0 K. 14,203 trials on interatomic potentials, ranked by the learned potential PET-MAD, proposed its forms, at the crystal's own composition. r²SCAN relaxed the best in a periodic bicrystal, whose boundaries are about 15 Å apart, and this is the lowest that ended soundly, or the simplest that ties with it. It was then set between two perfect crystals at r²SCAN's lattice, which were held at the offset of that bicrystal's grains, and r²SCAN relaxed the 21 Å between them again, in a slab with about 7 Å or more of each. At 0.95 guests per nm², a learned potential proposed the guest's sites, r²SCAN relaxed 6 of them, and the lowest sound one was taken. Each denser cell starts from that site in a smaller repeat, with no new search, so it needn't be the lowest form at its coverage, and whether it would form wasn't calculated. Every cell was relaxed as a bicrystal with guests at one of its two boundaries, whose grains could part and slide, and then between perfect crystals as the clean one was. The guests are an ordered array, and not a random one. The dilute guest had no moment over 0.1 μB, so no cell has spin.", "tests": "On 15 ordered grain boundaries in 11 conductors, 25 Å of each crystal in the slab changed the resistance by at most 0.5%. Relaxing a region about 10 Å thicker around each of those boundaries changed its resistance by at most 2%. As a second code, SIESTA with TBtrans repeated 200 of our smaller ordered boundaries in PBEsol, on the same structures and by the same formula. Of those, 95 had a guest, and 183 were drawn at random. It gave no result on 2 more. Our DFT code's whole resistance differed from SIESTA's by a median 1.3%, and by at most 20%. In seven null tests, in which the guest was the host's own atom in a shaken supercell, the resistance came within 1.5% of the clean boundary's, and our margin for a real change is twice that. Without the refined run, what the guests add in the main method moved by a median 0.2% of the clean boundary's resistance, and by at most 3%, in 51 cells of 19 cases. A null test at copper's coherent twin was then 3.6% off, so without that run the margin is 7% at a boundary that reflects under a tenth.", "lab_check": "We found no usable measurement of what a known amount of an impurity adds to a boundary's resistance. On elemental metals' clean boundaries this method missed its lab check, as in earlier studies, since real polycrystals resisted up to several times as much.", "the_dilute_site": {"about": "A negative energy favours the boundary over the guest's lowest such site in the bulk. In 20 tests, twice the area moved such an energy by about 0.04 eV on average (3 to 6% of the mean size), and by 0.2 eV at most. The lab check above isn't of these energies.", "sort": "in place of Sc", "distance_from_the_boundary's_plane_A": 0.54, "segregation_energy_eV": {"r²SCAN": -1.58, "PBEsol": -1.43, "RPBE": -1.28}}, "by_coverage": [{"guests_per_nm2": 0.95, "guests'_spacing_along_their_rows_and_between_those_A": [8.2, 12.9], "doubts": ["Some of these results are doubtful; see the notes after them."], "results": {"r²SCAN": {"specific_resistance_fOhm_m2": 2.11, "conductance_per_fOhm_m2": 0.2603, "perfect_crystal's_ballistic_conductance_per_fOhm_m2": 0.579, "percent_of_channels_reflected": 55.0, "program's_estimate_of_the_k_sum's_error_in_the_conductance_percent": 0.7}, "PBEsol": {"specific_resistance_fOhm_m2": 2.07, "conductance_per_fOhm_m2": 0.2637, "perfect_crystal's_ballistic_conductance_per_fOhm_m2": 0.581, "percent_of_channels_reflected": 54.6, "program's_estimate_of_the_k_sum's_error_in_the_conductance_percent": 0.7}, "LAK": {"specific_resistance_fOhm_m2": 2.13, "conductance_per_fOhm_m2": 0.259, "perfect_crystal's_ballistic_conductance_per_fOhm_m2": 0.578, "percent_of_channels_reflected": 55.2, "program's_estimate_of_the_k_sum's_error_in_the_conductance_percent": 0.7}}, "clean_boundary's_specific_resistance_fOhm_m2": {"r²SCAN": 1.79, "PBEsol": 1.76, "LAK": 1.81}, "added_resistance_fOhm_m2": {"r²SCAN": 0.32, "PBEsol": 0.31, "LAK": 0.32}, "added_as_percent_of_the_clean": {"r²SCAN": 18, "PBEsol": 18, "LAK": 18}, "agreement": "All 3 methods with a value have it raise the resistance, by 18%.", "in_r²SCAN": {"guest's_neighbours_within_1.25_times_its_shortest_bonds_A": {"Al": [2.3, 2.36, 2.46, 2.46, 2.48, 2.48, 2.55, 2.55], "Sc": [2.59]}, "widening_over_the_clean_boundary_A": -0.04, "grains'_slide_from_the_start_A": 0.01, "largest_change_in_a_distance_under_3.5_A_from_the_start_A": 0.01, "guest's_Bader_charge_e": "left out, as the program doubted its basins"}, "notes_on_the_results": {"doubts": ["In r²SCAN and PBEsol and LAK this cell or the clean one lacks the second, refined self-consistent run, so their difference is less sure."]}}, {"guests_per_nm2": 1.89, "guests'_spacing_along_their_rows_and_between_those_A": [4.1, 12.9], "doubts": ["Some of these results are doubtful; see the notes after them."], "results": {"r²SCAN": {"specific_resistance_fOhm_m2": 2.12, "conductance_per_fOhm_m2": 0.2597, "perfect_crystal's_ballistic_conductance_per_fOhm_m2": 0.579, "percent_of_channels_reflected": 55.1, "program's_estimate_of_the_k_sum's_error_in_the_conductance_percent": 0.6}, "PBEsol": {"specific_resistance_fOhm_m2": 2.08, "conductance_per_fOhm_m2": 0.2633, "perfect_crystal's_ballistic_conductance_per_fOhm_m2": 0.581, "percent_of_channels_reflected": 54.7, "program's_estimate_of_the_k_sum's_error_in_the_conductance_percent": 0.7}, "LAK": {"specific_resistance_fOhm_m2": 2.15, "conductance_per_fOhm_m2": 0.2572, "perfect_crystal's_ballistic_conductance_per_fOhm_m2": 0.577, "percent_of_channels_reflected": 55.4, "program's_estimate_of_the_k_sum's_error_in_the_conductance_percent": 0.7}}, "clean_boundary's_specific_resistance_fOhm_m2": {"r²SCAN": 1.79, "PBEsol": 1.76, "LAK": 1.81}, "added_resistance_fOhm_m2": {"r²SCAN": 0.33, "PBEsol": 0.32, "LAK": 0.34}, "added_as_percent_of_the_clean": {"r²SCAN": 19, "PBEsol": 18, "LAK": 19}, "agreement": "All 3 methods with a value have it raise the resistance, by 18% to 19%.", "in_r²SCAN": {"guest's_neighbours_within_1.25_times_its_shortest_bonds_A": {"Al": [2.31, 2.33, 2.46, 2.46, 2.61, 2.61, 2.62, 2.62], "Sc": [2.54]}, "widening_over_the_clean_boundary_A": -0.11, "grains'_slide_from_the_start_A": 0.13, "largest_change_in_a_distance_under_3.5_A_from_the_start_A": 0.29, "guest's_Bader_charge_e": "left out, as the program doubted its basins"}, "notes_on_the_results": {"doubts": ["In r²SCAN and PBEsol and LAK this cell or the clean one lacks the second, refined self-consistent run, so their difference is less sure."]}}], "the_boundary": {"about": "In r²SCAN, for the clean boundary in the periodic bicrystal. A bond joins unlike atoms within 3.61 Å. An atom is disturbed if its neighbours lie, as a root mean square, over a tenth of the shortest bond from their places in either grain.", "lattice_constants_A": [4.087, 4.087, 4.087], "energy_J_m2": 0.948, "excess_volume_A3_per_A2": 0.36, "repeat's_area_A2": 52.8, "the_boundary's_plane_is": "no mirror or glide plane", "disturbed_atoms_per_nm2": 36.0, "net_bonds_missing_per_nm2": 7.6, "shortest_distances_A": {"bicrystal": {"Al–Al": 2.54, "Al–Sc": 2.85, "Sc–Sc": 3.39}, "bulk": {"Al–Al": 2.89, "Al–Sc": 2.89, "Sc–Sc": 4.09}}}, "structure_at_1.89_guests_per_nm2": {"guest's_place_among_the_atoms_between_counted_from_0": 30, "repeat_in_the_plane_A": [[4.0866, 0.0, 0.0], [0.0, 12.923, 0.0]], "lower_crystal": {"fills_the_heights_below_A": 4.203, "vectors_A": [[4.0866, 0.0, 0.0], [0.0, 12.923, 0.0], [0.0, -3.8769, 1.2923]], "atoms_A": [["Sc", 3.065, 8.665, 7.111], ["Al", 5.108, 6.726, 7.757], ["Al", 5.108, 9.311, 9.049], ["Al", 3.065, 7.372, 9.695]]}, "atoms_between_A": [["Al", 3.065, 9.955, 4.539], ["Sc", 3.065, 3.508, 4.519], ["Al", 1.022, 8.022, 5.19], ["Al", 1.022, 1.563, 5.164], ["Al", 3.065, 6.093, 5.836], ["Sc", 3.065, 12.536, 5.832], ["Al", 1.022, 4.172, 6.463], ["Al", 1.022, 10.586, 6.49], ["Al", 3.065, 2.227, 7.077], ["Sc", 3.065, 8.653, 7.138], ["Al", 1.022, 0.267, 7.724], ["Al", 1.022, 6.759, 7.782], ["Sc", 3.065, 4.827, 8.424], ["Al", 3.065, 11.193, 8.481], ["Al", 1.022, 2.872, 9.037], ["Al", 1.022, 9.328, 9.183], ["Sc", 3.065, 0.94, 9.585], ["Al", 3.065, 7.492, 9.863], ["Al", 1.022, 11.883, 10.233], ["Al", 1.022, 5.485, 10.36], ["Al", 3.065, 3.419, 10.966], ["Al", 1.022, 1.472, 11.572], ["Al", 1.021, 8.044, 11.693], ["Al", 3.065, 12.441, 12.006], ["Sc", 3.065, 5.918, 12.385], ["Al", 1.022, 10.613, 12.605], ["Al", 1.022, 3.965, 12.62], ["Sc", 3.065, 2.15, 13.72], ["Sc", 3.065, 8.85, 13.935], ["Al", 1.022, 0.088, 14.001], ["Co", 3.065, 11.382, 14.06], ["Al", 1.022, 6.793, 14.098], ["Al", 1.021, 4.322, 15.119], ["Al", 1.021, 10.684, 15.229], ["Al", 3.065, 6.312, 15.681], ["Al", 3.065, 12.861, 15.866], ["Al", 1.021, 8.246, 16.298], ["Sc", 1.021, 1.842, 16.463], ["Al", 3.065, 10.132, 16.872], ["Al", 3.065, 3.741, 16.945], ["Al", 1.021, 12.161, 17.684], ["Sc", 1.022, 5.676, 17.687], ["Al", 3.065, 7.619, 18.279], ["Al", 3.065, 1.165, 18.361], ["Sc", 1.022, 9.55, 18.927], ["Al", 1.021, 3.106, 18.985], ["Al", 3.065, 11.5, 19.587], ["Al", 3.065, 5.043, 19.619], ["Al", 1.021, 6.981, 20.257], ["Sc", 1.021, 0.508, 20.275], ["Al", 3.065, 8.913, 20.89], ["Al", 3.065, 2.454, 20.93], ["Al", 1.022, 10.848, 21.551], ["Sc", 1.021, 4.391, 21.562], ["Al", 3.065, 12.779, 22.211], ["Al", 3.065, 6.331, 22.192], ["Al", 1.021, 1.804, 22.861], ["Sc", 1.021, 8.271, 22.851], ["Al", 3.065, 3.744, 23.503], ["Al", 3.065, 10.205, 23.494], ["Al", 1.021, 5.678, 24.143], ["Sc", 1.021, 12.14, 24.151], ["Al", 3.065, 7.615, 24.79], ["Al", 3.065, 1.156, 24.791]], "upper_crystal": {"fills_the_heights_above_A": 25.122, "vectors_A": [[-4.0866, 0.0, 0.0], [0.0, -12.923, 0.0], [0.0, 3.8769, 1.2923]], "atoms_A": [["Sc", 1.021, 4.385, 21.568], ["Al", -1.022, 6.323, 22.214], ["Al", -1.022, 3.738, 23.507], ["Al", 1.021, 5.677, 24.153]]}}, "run_times": ["r²SCAN relaxation between two leads, in our DFT code (108 atoms): 12 s on one H200.", "r²SCAN relaxation of a bicrystal and its third vector, in our DFT code, 4 runs (88 to 176 atoms): 80 to 122 s each on 32 vCPUs (AMD EPYC, AMD EPYC 9755, Intel Xeon).", "r²SCAN relaxation between two leads, in our DFT code, 2 runs (108 to 216 atoms): 120 to 151 s each on 32 vCPUs (AMD EPYC, AMD EPYC 9755).", "r²SCAN transmission in our DFT code, 2 runs (156 to 312 atoms): 96 to 458 s each on one H100.", "PBEsol transmission in our DFT code, 2 runs (156 to 312 atoms): 66 to 300 s each on one H100.", "LAK transmission in our DFT code, 2 runs (156 to 312 atoms): 126 to 553 s each on one H100.", "r²SCAN transmission in our DFT code (156 atoms): 2,210 s on 32 vCPUs (AMD EPYC).", "PBEsol transmission in our DFT code (156 atoms): 1,423 s on 32 vCPUs (AMD EPYC).", "LAK transmission in our DFT code (156 atoms): 2,032 s on 32 vCPUs (AMD EPYC)."]}